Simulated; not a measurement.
{"conductor": "TiAl (L10)", "space_group": "P4/mmm (123)", "shape": "a free-standing wire along [110]", "atoms_in_the_bare_cut's_repeat": "Al6Ti6", "nominal_diameter_nm_at_r²SCAN's_lattice": 0.93, "series": ["The wires of TiAl (L10) along [110]"], "about": "The ballistic conductance counts the channels that are open along the current, with the atoms at rest. It's the most that this perfect periodic structure could pass, with ideal contacts, and isn't a resistivity: a real line conducts far less once it's longer than a mean free path, and roughness can scatter its surface's states most.", "method": "Plane-wave PAW DFT in VASP, in r²SCAN, PBEsol and RPBE, at 450 eV, with the datasets Al and Ti_pv, about 11 Å of vacuum and no dipole correction. The structure is r²SCAN's, and in PBEsol and RPBE it's scaled evenly to that method's own bulk volume, without being relaxed again. The self-consistent run, which gives the work function, has a Gaussian smearing of 0.06 eV, and k-points that span 60 Å or more. In its fixed potential we took the bands and their slopes at 99 k-points in r²SCAN, on a mesh that is 5 times as fine near the Fermi level. Our own script then continued each level linearly across its cell of that mesh, found the chemical potential at 300 K, and averaged the number of open channels over the electrons' energies. The bulk's values are calculated likewise, along the same direction. The nominal diameter and cross-section are those of a cylinder that holds the conductor's atoms at the bulk's mean volume for an atom. The excess energy is at 0 K, over as much of the bulk crystal as its atoms make. 1 fΩ m² is 10⁻¹⁵ Ω m², and one quantum is 77.5 µS.", "structure_found_by": "Of the round cuts of about this diameter through the crystal, we took the one that breaks the fewest bonds for its girth and keeps near the formula, by a count of bonds and not by DFT. It keeps r²SCAN's bulk lattice along its axis, in the shortest repeat. PBEsol relaxed all its atoms, both as cut and from a shaken start with no symmetry. The shaken one ended no lower, to within 5 meV, so r²SCAN then relaxed the other. Longer repeats and other packings weren't searched, so it needn't be the lowest form, and a real wire might reconstruct or break up. r²SCAN's relaxation has 0.1 eV of smearing, and k-points that span 80 Å or more. With those it also tried a start with parallel moments and one with mixed signs. The cell is 0.461 eV lower with moments, so it was relaxed again with them, and the other methods start from those. Each method's final run also started from larger moments, whose state is taken, with no further relaxation, if it's over 3 meV lower. r²SCAN was also searched again with its final run's settings, from parallel and mixed moments, and the lowest settled state is taken if it's over 3 meV lower, in that method alone and with no further relaxation. Another magnetic order may be lower still.", "tests": "Our sums gave free electrons' exact conductance within 1% in one, two and three dimensions, but they can miscount at a node or a small gap, usually upwards, unless the mesh there is very fine. Several metals' bulk conductances are within about 1% of those that a second code, our DFT code, gave by another method, and CoSi's and CuAl2's within 3%. A finer mesh moved most tested bulks' by at most about 1%. In six wires, of Cu, Ru, Mo, NiAl, CoSi and NbAs, a cutoff of 600 eV, 5 Å more vacuum or denser k-points in the self-consistent run moved r²SCAN's conductance by at most 1.3%, its excess energy by 0.2% and its work function by 0.09 eV (2%). Two other settings matter more. ", "lab_check": "The conductance hasn't been checked against measurements. The work functions missed our check, on 24 clean faces of ten elements, in films of 1.5 nm or more, against Derry, Kern and Worth's recommended values (as arXiv:1902.07811 quotes them). On average r²SCAN's were 0.28 eV (5.9%) off, PBEsol's 0.20 eV (4.2%) and RPBE's 0.41 eV (8.7%), mostly too low, where our mark was 5%. Their changes between faces were 38 to 43% off, against a mark of 35%, though about 89% had the right sign.", "doubts": ["Its planes and directions are indexed in the four-atom, face-centred cell.", "Some of these results are doubtful; see the notes after them."], "results": {"r²SCAN": {"ballistic_conductance_along": {"[110]": {"in_quanta_of_2e2_over_h": 3.0, "per_area_of_the_cross_section_per_fOhm_m2": 0.339, "the_bulk's_per_fOhm_m2": 0.841, "over_the_bulk's": 0.403, "quanta_with_the_chemical_potential_shifted_by_eV": {"-0.2": 5.22, "-0.1": 3.27, "+0.1": 2.77, "+0.2": 2.49}, "percent_in_the_up_spin": 50, "conductivity_over_the_bulk's_if_all_states_had_one_lifetime": 0.268}}, "density_of_states_at_the_chemical_potential_per_eV_and_atom_of_the_conductor": 0.394, "the_bulk's_density_of_states": 0.778, "work_function_eV": 4.09, "excess_energy_eV_per_atom": 0.899, "excess_energy_per_nominal_surface_J_m2": 2.09, "moments_in_the_atoms'_spheres_muB": {"least": -1.27, "most": 1.27, "sum": 0.0}}, "PBEsol": {"lengths_scaled_by": 0.9942, "ballistic_conductance_along": {"[110]": {"in_quanta_of_2e2_over_h": 4.59, "per_area_of_the_cross_section_per_fOhm_m2": 0.525, "the_bulk's_per_fOhm_m2": 0.887, "over_the_bulk's": 0.592, "quanta_with_the_chemical_potential_shifted_by_eV": {"-0.2": 5.4, "-0.1": 5.89, "+0.1": 4.33, "+0.2": 4.7}, "percent_in_the_up_spin": 50, "conductivity_over_the_bulk's_if_all_states_had_one_lifetime": 0.283}}, "density_of_states_at_the_chemical_potential_per_eV_and_atom_of_the_conductor": 0.926, "the_bulk's_density_of_states": 0.891, "work_function_eV": 4.22, "excess_energy_eV_per_atom": 0.939, "excess_energy_per_nominal_surface_J_m2": 2.21, "moments_in_the_atoms'_spheres_muB": {"least": -0.79, "most": 0.79, "sum": 0.0}}, "RPBE": {"lengths_scaled_by": 1.0112, "ballistic_conductance_along": {"[110]": {"in_quanta_of_2e2_over_h": 3.5, "per_area_of_the_cross_section_per_fOhm_m2": 0.387, "the_bulk's_per_fOhm_m2": 0.842, "over_the_bulk's": 0.459, "quanta_with_the_chemical_potential_shifted_by_eV": {"-0.2": 4.77, "-0.1": 3.99, "+0.1": 3.77, "+0.2": 4.2}, "percent_in_the_up_spin": 50, "conductivity_over_the_bulk's_if_all_states_had_one_lifetime": 0.184}}, "density_of_states_at_the_chemical_potential_per_eV_and_atom_of_the_conductor": 1.09, "the_bulk's_density_of_states": 0.905, "work_function_eV": 4.0, "excess_energy_eV_per_atom": 0.816, "excess_energy_per_nominal_surface_J_m2": 1.86, "moments_in_the_atoms'_spheres_muB": {"least": -1.04, "most": 1.04, "sum": 0.01}}}, "agreement_on_the_conductance_per_area": {"[110]": {"range_across_methods_as_percent_of_their_mean": 45, "it_is": "below the bulk's in every method"}}, "inside_the_wire": {"about": "In r²SCAN. The shares of the conductance along [110] weigh each state by its projections on the atoms' spheres, which favour d orbitals.", "a_bond_joins_atoms_of_the_ideal_cut_within_A": 3.37, "percent_of_the_bulk's_bonds_lost": 28, "mean_change_in_a_bond's_length_percent": -1.6, "widest_distance_across_between_nuclei_A": 8.1, "percent_of_atoms_that_lost_a_bond": 75, "percent_of_the_conductance_on_those": 85}, "structure_in_r²SCAN": {"repeat_A": [[2.8119, 0.0, 0.0]], "currents'_directions": {"[110]": [1.0, 0.0, 0.0]}, "atoms_A": [["Al", 0.0, 3.501, 7.767], ["Ti", 1.406, 4.875, 9.772], ["Al", 0.0, 6.248, 7.768], ["Ti", 1.406, 2.135, 9.797], ["Ti", 1.406, 4.875, 5.804], ["Al", 0.0, 3.494, 11.786], ["Ti", 1.406, 7.615, 9.796], ["Ti", 1.406, 2.191, 5.78], ["Al", 0.0, 0.826, 7.744], ["Al", 0.0, 6.257, 11.785], ["Ti", 1.406, 7.559, 5.78], ["Al", 0.0, 8.924, 7.745]], "their_moments_muB": [0.0, 0.01, 0.0, 1.05, 0.01, 0.0, -1.04, -1.27, 0.01, 0.0, 1.27, -0.01]}, "notes_on_the_results": {"doubts": ["A start with moments didn't settle or gave no result, so a lower magnetic state may be missed.", "It has moments in r²SCAN, unlike the bulk in these runs. r²SCAN tends to overestimate a metal's moments, so they may be too large or spurious."]}, "run_times": ["r²SCAN relaxation of a bulk crystal, in VASP (2 atoms): 24 s on 16 vCPUs (AMD EPYC).", "r²SCAN bands of a bulk crystal, in VASP (2 atoms): 629 s on 16 vCPUs (Intel Xeon).", "PBEsol relaxation of a bulk crystal, in VASP, 2 runs (2 atoms): 21 to 22 s each on 16 vCPUs (AMD EPYC).", "PBEsol bands of a bulk crystal, in VASP (2 atoms): 284 s on 16 vCPUs (AMD EPYC).", "RPBE relaxation of a bulk crystal, in VASP, 2 runs (2 atoms): 9 to 23 s each on 16 vCPUs (AMD EPYC).", "RPBE bands of a bulk crystal, in VASP (2 atoms): 62 s on 16 vCPUs (AMD EPYC).", "PBEsol relaxation of a wire, in VASP, 2 runs (12 atoms): 126 to 134 s each on 16 vCPUs (Intel Xeon).", "r²SCAN relaxation of a wire, in VASP, 2 runs (12 atoms): 610 to 2,173 s each on 16 vCPUs (Intel Xeon).", "r²SCAN single point of a wire, in VASP, 6 runs (12 atoms): 264 to 3,603 s each on 16 vCPUs (AMD EPYC, Intel Xeon).", "r²SCAN bands of a wire, in VASP (12 atoms): 1,804 s on 16 vCPUs (AMD EPYC).", "r²SCAN single point of a bulk crystal, in VASP (2 atoms): 64 s on 16 vCPUs (AMD EPYC).", "PBEsol bands of a wire, in VASP (12 atoms): 1,628 s on 16 vCPUs (Intel Xeon).", "PBEsol single point of a wire, in VASP (12 atoms): 198 s on 16 vCPUs (AMD EPYC).", "PBEsol single point of a bulk crystal, in VASP (2 atoms): 41 s on 16 vCPUs (AMD EPYC).", "RPBE bands of a wire, in VASP (12 atoms): 1,014 s on 16 vCPUs (Intel Xeon).", "RPBE single point of a wire, in VASP (12 atoms): 173 s on 16 vCPUs (AMD EPYC).", "RPBE single point of a bulk crystal, in VASP (2 atoms): 54 s on 16 vCPUs (AMD EPYC)."]}